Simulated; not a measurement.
{"formula": "MgSiSe3", "space_group": "P2_1/c", "property": "band gap under pressure", "method": {"name": "r²SCAN+rVV10, from cells of slightly less and more volume with the shape and atoms relaxed, at 0 K", "program": "dft", "known_error": "In our tests of r²SCAN on nine mostly stiff crystals without moments, the gap's dE/d ln V was on average 1.0 eV from the measured one and its dE/dP 7 meV per GPa, though a soft crystal's error per GPa can be many times that."}, "notes": ["The remaining notes are on the crystal's structure and ground state.", "The gap in r²SCAN+rVV10 is typically 20 to 30% too narrow, by our tests."], "caution": "Some of these results are doubtful; see the notes after them.", "values": {"gap_slope_with_pressure_meV_per_GPa": -13.0, "gap_slope_with_log_volume_eV": 0.3, "least_direct_gap_slope_with_log_volume_eV": null, "hydrostatic_bulk_modulus_GPa": 22.8}, "structure": {"cell": {"a": 6.73, "b": 6.97, "c": 11.86, "beta": 113.36}, "sites": [["Mg", "4e", 0.2513, 0.152, 0.2311], ["Si", "4e", 0.1336, 0.6069, 0.1225], ["Se", "4e", 0.1204, -0.0046, 0.7979], ["Se", "4e", 0.2184, 0.1546, 0.5248], ["Se", "4e", 0.3786, 0.6652, 0.6407]], "relaxed_in": "r²SCAN+rVV10", "starting_structure": "a calculated one from the Alexandria database"}, "ground_state": {"method": "r²SCAN+rVV10", "program": "dft", "energy_above_hull_meV_per_atom": 94, "band_gap_eV": 2.23, "magnetic_order": "none"}, "notes_on_the_results": {"notes": ["With 2% less and more volume (steps of 0.02 in ln V), and the shape and atoms relaxed, the pressure changes by +0.48 and −0.43 GPa, which is a bulk modulus of 22.8 GPa. Each 1% of volume changes a by 0.25%, b by 0.25% and c by 0.66%, and the angles too.", "The r²SCAN+rVV10 gap changes by −5 meV when squeezed and by +6 meV when stretched, so dE/d ln V is 0.30 eV and dE/dP is −13.0 meV per GPa.", "The least direct gap changes by −16 meV when squeezed and by +6 meV when stretched. Those make no single slope. The squeezed side alone gives a dE/d ln V of 0.79 eV and the stretched side 0.28, and neither counts as a result.", "A slope of under 1 eV in the volume is within the method's error, so even its sign is unsure."]}, "run_times": {"this_property": ["r²SCAN+rVV10 relaxation in a fixed cell, 7 runs (20 atoms, 90 k-points): from 14 s to 1.7 min (both of those: 3 steps) on 16 vCPUs, summing to 5.9 min.", "r²SCAN+rVV10 single point with band energies, 3 runs (20 atoms, 24 k-points): from 14 s to 48 s (both of those: bands at 40 k-points) on 16 vCPUs (Intel Xeon), summing to 83 s.", "Together these used 1.9 vCPU-hours."]}}